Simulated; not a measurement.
{"material": "amorphous SiO₂/largely crystalline HfO₂ with an oxide layer of 50% Dy and 50% W", "family": "dipole layers between amorphous silica and largely crystalline hafnia", "design": {"dopant": "Dy", "codopant": "W", "share": 50}, "added_cations_1e14_per_cm2": {"Dy": 3.63, "W": 3.63}, "method": "Learned potentials made this structure. NEP89 quenched the two films, and PET-MAD relaxed them, and then, with every mass set to 25 u, melted the middle of the stack at 5000 K, held it at 3200 K for 4.5 ps, cooled it to 1400 K in 9 ps and then to 100 K, and relaxed it. r²SCAN in our DFT code at 500 eV (PAW, Γ point, dipole correction) then relaxed it for up to 12 steps, towards 0.12 eV/Å. Atoms tagged 0 stayed where the potentials put them, and those tagged 2 moved as one body. The undoped stacks' and crystalline oxides' values were calculated beforehand in our DFT code, with the same PAW files. A threshold shift is the vacuum step of a blank, which is the same stack with a layer of HfO₂, less this stack's. The learned potential is poor for open 4f shells, so it melted Y in place of Dy, and only the DFT relaxation tells the two apart. There Dy is trivalent, with its 4f electrons held in the core, so their levels are left out of the gap.", "check_against_measurements": "This method missed its check: for six elements, differences between mean shifts were 0.32 V off, where 0.25 was allowed and predicting no change gives 0.44. That supports a large change's direction, and not its size. The other quantities are unchecked. Measured with Dy alone, in other stacks: about −0.25 V from a 1 nm cap, of which an unknown share reached the interface (Van Elshocht et al., Journal of Vacuum Science and Technology B 27, 209, 2009). No measured shift was compared for W.", "limits": "There is no silicon channel, gate metal or fixed charge, and the layer was put at the interface by hand. The potentials have no explicit long-range electrostatics. PET-MAD's energies favour large dipoles more than r²SCAN's do, so it probably exaggerates differences between layers. The slab's free faces can set its gap. The melt's height is fixed by an assumed volume for each oxide, which the added thickness mostly repeats.", "note": "This is one small glass. Its step scatters from glass to glass by 0.6 to 1.2 V, depending on the layer, so only the mean of many is a prediction. A state's shares are as our DFT code divides it among the atoms, and another division would give other shares.", "caution": "Some of these results are doubtful; see the notes after them.", "zero_of_the_shifts": "The blank only adds HfO₂ to HfO₂, which should shift nothing, yet its vacuum step lies 0.26 ± 0.05 V from that of the stack with no layer, for an unknown cause. So the zero of these shifts is unsure by about that much, and those from the blank were mostly more negative than the measured ones.", "threshold_shift_of_all_cells_V": {"mean": -0.297, "standard_error": 0.073, "cells": 128, "mean_from_the_stack_with_no_layer": -0.032}, "r2SCAN": {"vacuum_step_hafnia_less_silica_eV": -1.559, "slab_gap_eV": 3.421, "highest_filled_state_shares": {"O": 0.96, "Si": 0.0, "Hf": 0.04, "Dy": 0.0, "W": 0.0}, "lowest_empty_state_shares": {"O": 0.38, "Si": 0.01, "Hf": 0.01, "Dy": 0.02, "W": 0.57}, "threshold_shift_V": 0.825, "largest_force_left_eV_per_angstrom": 0.055, "dopants": {"Dy": {"effective_coordination_number": 6.15, "oxygen_bond_angstrom": 2.319, "share_of_its_oxygens_on_Si": 0.38, "share_of_its_oxygens_on_Hf": 0.57}, "W": {"effective_coordination_number": 4.47, "oxygen_bond_angstrom": 1.835, "share_of_its_oxygens_on_Si": 0.3, "share_of_its_oxygens_on_Hf": 0.4}}, "Si_O_Si_bridges": 41, "oxygens_on_one_Si": 14, "O_O_bonds": 0}, "structure_from_the_learned_potentials": {"cell_angstrom": [10.5, 10.5, 30.0], "elements": "O O Si O O O O O O O Si O O O Si Si O O Si Si O O Si Si O O Si O Si Si O Si Si Si Si Si O Si Si O Si O Si O O O O O Si O O O O O O Si O O O O O O O Si O O Si O O O O O O Hf Hf Hf O O O Hf O O O O O Hf O O O Hf Hf Hf O O O Hf O O O O O Hf O O O O O O O Hf O O O O Hf O Hf O O Hf Hf O O O Hf O O O O O Hf O Hf Hf Hf Hf O Hf O O O Hf O Hf O O Dy O O O Dy Dy Dy O W O O O O W O O O O O O W W O O", "tags": "10100010110100101111011010000011100011111111101011110000100000100001011122112221211122111112122221211212212122121111121221112222222111121112222111111111111111111111111111", "positions_angstrom": [[8.434, 8.893, 10.068], [10.096, 2.97, 6.136], [2.07, 0.267, 11.333], [10.276, 7.886, 8.26], [8.275, 9.634, 7.616], [0.673, 5.413, 7.378], [8.488, 5.055, 10.36], [6.567, 9.819, 5.471], [1.278, 6.325, 9.791], [1.101, 0.214, 12.672], [7.968, 6.648, 6.485], [4.391, 7.998, 14.981], [10.433, 0.871, 7.681], [6.603, 4.826, 8.477], [5.659, 6.46, 12.396], [10.237, 1.318, 6.126], [2.899, 0.66, 15.221], [0.269, 10.297, 15.436], [7.632, 2.224, 11.425], [1.769, 5.121, 10.769], [8.426, 7.992, 5.629], [6.607, 3.324, 10.78], [5.424, 0.206, 17.674], [3.906, 7.888, 8.035], [2.223, 5.673, 12.171], [9.047, 0.356, 5.502], [1.273, 0.52, 8.512], [5.052, 3.951, 6.656], [8.095, 9.594, 6.003], [8.754, 8.41, 8.568], [7.696, 2.256, 13.044], [4.391, 8.719, 11.033], [3.019, 2.61, 9.677], [2.573, 0.771, 5.972], [4.541, 2.48, 7.106], [5.128, 10.182, 6.136], [2.88, 1.659, 11.034], [0.814, 9.733, 13.989], [7.415, 9.697, 11.057], [5.024, 5.476, 13.489], [6.902, 4.784, 10.085], [4.414, 7.508, 12.127], [8.038, 2.771, 14.546], [2.916, 4.172, 10.064], [10.374, 3.812, 16.842], [2.347, 10.496, 7.408], [7.257, 0.774, 10.847], [4.578, 6.407, 7.886], [9.598, 3.871, 10.143], [0.468, 4.168, 10.89], [6.081, 5.894, 10.943], [9.105, 2.507, 10.841], [7.896, 7.128, 8.054], [5.435, 1.147, 6.818], [3.135, 2.264, 6.31], [9.962, 4.317, 7.098], [4.949, 10.423, 13.446], [4.354, 2.448, 8.713], [2.32, 7.533, 7.796], [6.473, 6.124, 6.128], [8.878, 5.3, 6.375], [1.109, 0.936, 5.291], [3.97, 8.36, 9.547], [0.96, 6.769, 8.272], [9.624, 3.639, 8.545], [4.681, 8.892, 7.022], [5.628, 5.337, 7.279], [1.757, 2.068, 8.83], [3.78, 10.468, 5.212], [3.23, 9.677, 11.583], [2.231, 8.869, 14.094], [1.23, 10.31, 9.972], [5.831, 5.645, 22.777], [7.086, 2.143, 24.358], [8.988, 0.09, 16.71], [7.2, 2.06, 20.866], [8.554, 5.648, 22.964], [5.832, 2.144, 22.776], [5.794, 0.395, 24.733], [0.02, 5.689, 20.645], [5.792, 7.4, 24.733], [9.553, 7.374, 21.248], [5.02, 9.939, 16.266], [7.555, 3.939, 21.388], [0.539, 3.896, 24.725], [9.67, 7.396, 23.251], [6.722, 3.288, 15.309], [7.274, 7.859, 20.174], [8.551, 9.011, 18.103], [1.503, 7.364, 18.172], [8.18, 6.912, 17.916], [7.088, 9.142, 24.358], [7.296, 10.444, 20.634], [3.306, 2.146, 22.973], [5.834, 9.141, 22.775], [9.668, 3.896, 23.25], [0.54, 0.395, 24.726], [5.785, 5.446, 19.654], [8.556, 9.145, 22.965], [4.156, 1.125, 18.104], [10.346, 3.75, 20.909], [4.418, 7.398, 23.263], [4.581, 7.446, 21.145], [8.235, 7.394, 24.781], [2.98, 3.896, 24.785], [8.735, 5.723, 19.498], [5.792, 3.898, 24.734], [5.831, 2.471, 19.547], [8.233, 3.896, 24.777], [1.831, 9.145, 24.358], [4.085, 3.852, 21.218], [0.538, 7.396, 24.726], [10.319, 0.847, 18.016], [3.359, 4.016, 18.962], [3.875, 5.696, 20.251], [0.29, 8.421, 19.289], [10.436, 1.919, 19.906], [0.582, 5.64, 22.769], [1.922, 1.697, 19.478], [1.832, 5.644, 24.357], [7.087, 5.646, 24.358], [1.802, 5.458, 17.416], [4.508, 0.421, 21.04], [2.517, 8.856, 17.236], [9.669, 0.397, 23.252], [3.304, 9.148, 22.972], [2.979, 0.396, 24.788], [3.304, 5.647, 22.971], [0.578, 2.144, 22.771], [8.235, 0.394, 24.78], [4.42, 0.397, 23.264], [9.823, 0.384, 20.99], [4.519, 7.904, 17.082], [9.071, 9.097, 20.158], [5.701, 9.191, 20.634], [4.42, 3.898, 23.261], [8.025, 5.141, 16.837], [3.854, 2.145, 20.04], [1.776, 6.17, 20.006], [0.581, 9.141, 22.77], [8.552, 2.145, 22.964], [1.833, 2.145, 24.357], [2.978, 7.396, 24.786], [7.15, 5.783, 20.926], [9.079, 4.052, 14.486], [2.589, 2.958, 16.498], [7.071, 3.116, 17.674], [5.926, 9.14, 10.898], [0.887, 5.649, 14.917], [5.307, 9.326, 18.596], [2.87, 6.505, 13.953], [1.961, 0.75, 17.247], [6.091, 5.395, 15.466], [6.365, 7.147, 16.988], [8.396, 8.198, 13.92], [8.511, 2.367, 19.354], [5.18, 4.154, 17.127], [8.035, 9.226, 15.3], [8.65, 1.655, 15.555], [3.925, 9.817, 14.658], [10.086, 6.726, 17.14], [3.845, 5.857, 15.962], [3.657, 6.859, 18.53], [10.193, 8.578, 13.576], [6.904, 7.215, 13.162], [6.903, 0.814, 17.452], [3.279, 4.414, 17.166], [9.941, 5.121, 15.819], [8.753, 6.667, 14.79], [7.993, 9.431, 12.534]]}, "structure_after_r2SCAN": {"cell_angstrom": [10.5, 10.5, 30.0], "elements": "O O Si O O O O O O O Si O O O Si Si O O Si Si O O Si Si O O Si O Si Si O Si Si Si Si Si O Si Si O Si O Si O O O O O Si O O O O O O Si O O O O O O O Si O O Si O O O O O O Hf Hf Hf O O O Hf O O O O O Hf O O O Hf Hf Hf O O O Hf O O O O O Hf O O O O O O O Hf O O O O Hf O Hf O O Hf Hf O O O Hf O O O O O Hf O Hf Hf Hf Hf O Hf O O O Hf O Hf O O Dy O O O Dy Dy Dy O W O O O O W O O O O O O W W O O", "tags": "10100010110100101111011010000011100011111111101011110000100000100001011122112221211122111112122221211212212122121111121221112222222111121112222111111111111111111111111111", "positions_angstrom": [[8.504, 8.892, 10.07], [10.096, 2.97, 6.136], [2.159, 0.272, 11.298], [10.276, 7.886, 8.26], [8.275, 9.634, 7.616], [0.673, 5.413, 7.378], [8.534, 5.038, 10.366], [6.567, 9.819, 5.471], [1.25, 6.327, 9.79], [1.227, 0.192, 12.649], [7.968, 6.648, 6.485], [4.618, 7.935, 14.832], [10.433, 0.871, 7.681], [6.603, 4.826, 8.477], [5.76, 6.444, 12.358], [10.237, 1.318, 6.126], [3.159, 0.589, 15.063], [0.506, 10.178, 15.363], [7.696, 2.193, 11.37], [1.792, 5.128, 10.74], [8.426, 7.992, 5.629], [6.666, 3.309, 10.763], [5.713, 0.115, 17.486], [3.906, 7.888, 8.035], [2.302, 5.694, 12.11], [9.047, 0.356, 5.502], [1.273, 0.52, 8.512], [5.052, 3.951, 6.656], [8.095, 9.594, 6.003], [8.754, 8.41, 8.568], [7.833, 2.198, 12.979], [4.468, 8.709, 11.002], [3.018, 2.624, 9.656], [2.573, 0.771, 5.972], [4.541, 2.48, 7.106], [5.128, 10.182, 6.136], [2.916, 1.687, 11.014], [1.002, 9.639, 13.899], [7.467, 9.678, 11.043], [5.126, 5.411, 13.402], [6.951, 4.77, 10.067], [4.517, 7.509, 12.108], [8.288, 2.698, 14.445], [2.922, 4.193, 10.004], [10.593, 3.73, 16.739], [2.347, 10.496, 7.408], [7.288, 0.746, 10.819], [4.578, 6.407, 7.886], [9.643, 3.859, 10.138], [0.506, 4.154, 10.898], [6.152, 5.91, 10.893], [9.162, 2.465, 10.776], [7.896, 7.128, 8.054], [5.435, 1.147, 6.818], [3.135, 2.264, 6.31], [9.962, 4.317, 7.098], [5.21, 10.347, 13.291], [4.354, 2.448, 8.713], [2.32, 7.533, 7.796], [6.473, 6.124, 6.128], [8.878, 5.3, 6.375], [1.109, 0.936, 5.291], [3.97, 8.346, 9.547], [0.96, 6.769, 8.272], [9.624, 3.639, 8.545], [4.681, 8.892, 7.022], [5.628, 5.337, 7.279], [1.748, 2.073, 8.826], [3.78, 10.468, 5.212], [3.357, 9.721, 11.552], [2.418, 8.787, 13.985], [1.291, 10.3, 9.964], [6.213, 5.509, 22.582], [7.467, 2.007, 24.163], [9.272, 0.025, 16.598], [7.51, 1.918, 20.673], [8.936, 5.512, 22.768], [6.213, 2.008, 22.581], [6.175, 0.259, 24.538], [0.333, 5.552, 20.455], [6.174, 7.264, 24.538], [9.9, 7.249, 21.055], [5.277, 9.866, 16.088], [7.87, 3.794, 21.214], [0.921, 3.76, 24.53], [10.052, 7.26, 23.056], [6.994, 3.229, 15.235], [7.625, 7.711, 19.908], [8.883, 8.936, 17.968], [1.806, 7.277, 18.017], [8.429, 6.854, 17.812], [7.47, 9.006, 24.163], [7.654, 10.301, 20.48], [3.688, 2.01, 22.777], [6.216, 9.005, 22.58], [10.05, 3.76, 23.055], [0.921, 0.259, 24.53], [6.114, 5.317, 19.452], [8.937, 9.009, 22.769], [4.45, 1.028, 17.946], [10.655, 3.622, 20.767], [4.8, 7.262, 23.068], [4.971, 7.31, 20.957], [8.617, 7.258, 24.586], [3.362, 3.76, 24.59], [9.057, 5.574, 19.333], [6.174, 3.762, 24.538], [6.147, 2.367, 19.366], [8.615, 3.76, 24.582], [2.212, 9.009, 24.163], [4.44, 3.735, 21.034], [0.92, 7.26, 24.53], [10.64, 0.771, 17.875], [3.639, 3.91, 18.814], [4.194, 5.585, 20.071], [0.653, 8.384, 19.129], [10.764, 1.807, 19.741], [0.964, 5.504, 22.574], [2.247, 1.599, 19.317], [2.214, 5.508, 24.162], [7.469, 5.51, 24.163], [2.077, 5.357, 17.291], [4.883, 0.296, 20.85], [2.809, 8.767, 17.074], [10.051, 0.261, 23.057], [3.685, 9.012, 22.777], [3.361, 0.26, 24.592], [3.686, 5.511, 22.776], [0.96, 2.008, 22.575], [8.617, 0.258, 24.585], [4.802, 0.261, 23.069], [10.186, 0.262, 20.821], [4.797, 7.812, 16.908], [9.429, 8.988, 20.004], [6.06, 9.062, 20.43], [4.802, 3.762, 23.066], [8.284, 5.088, 16.714], [4.177, 2.025, 19.874], [2.09, 6.064, 19.854], [0.962, 9.005, 22.575], [8.934, 2.009, 22.769], [2.214, 2.009, 24.162], [3.36, 7.26, 24.591], [7.473, 5.623, 20.736], [9.329, 3.975, 14.364], [2.861, 2.866, 16.348], [7.362, 3.062, 17.525], [6.005, 9.086, 10.81], [1.12, 5.577, 14.834], [5.62, 9.243, 18.42], [3.038, 6.449, 13.891], [2.262, 0.648, 17.108], [6.336, 5.326, 15.309], [6.643, 7.078, 16.818], [8.576, 8.125, 13.837], [8.826, 2.235, 19.187], [5.442, 4.07, 16.975], [8.274, 9.134, 15.238], [8.931, 1.576, 15.417], [4.162, 9.743, 14.487], [10.344, 6.651, 17.031], [4.121, 5.816, 15.873], [3.96, 6.777, 18.387], [10.353, 8.534, 13.446], [7.02, 7.116, 13.176], [7.187, 0.736, 17.289], [3.555, 4.32, 17.025], [10.163, 5.043, 15.716], [8.99, 6.583, 14.651], [8.048, 9.376, 12.515]]}, "notes_on_the_results": {"known_limit": "Where our DFT code holds a lanthanide's 4f shell in the core, it uses pslibrary's PAW files with an added f projector. That projector was set by agreement with VASP, so a repeat in VASP isn't wholly independent. "}, "run_times": ["melt and quench of 2 cells with the learned potential PET-MAD, 64 runs (170 atoms): 2,054 to 5,430 s each on 4 vCPUs (AMD EPYC, Intel Xeon).", "r²SCAN relaxation in our DFT code, 128 runs (170 atoms): 115 to 960 s each on 16 vCPUs (AMD EPYC, Intel Xeon).", "HSE06 single point in our DFT code, 4 runs (170 atoms): 704 to 1,156 s each on 16 vCPUs (AMD EPYC, Intel Xeon)."]}